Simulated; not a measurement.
{"formula": "Ti3N2S", "space_group": "P6_3/mmc", "property": "plasma frequency and Fermi velocity", "method": {"name": "r²SCAN", "program": "The DFT code and BoltzTraP2 26.3.1", "known_error": "In our tests on 28 metals, its plasma frequencies missed the measured ones by 13% in the median and were mostly too high, most of all in the magnets Fe and FeSn, at 1.7 and 2.6 times the measured."}, "notes": ["BoltzTraP2 interpolated the bands from 845 irreducible k-points. The sums over the Fermi surface are at 300 K, without spin–orbit coupling. The plasma frequency is Drude's, unscreened. All electrons are taken to have one mean free path λ, which isn't calculated. Correlations that make electrons heavier are left out."], "values": {"plasma_frequency_eV": 3.08, "rms_fermi_velocity_1e5_m_per_s": 3.53, "resistivity_times_mean_free_path_1e-16_ohm_m2": 19.4, "lowest_plasma_frequency_eV": 2.87, "highest_plasma_frequency_eV": 3.47, "resistivity_times_mean_free_path_along_best_axis_1e-16_ohm_m2": 16.2, "resistivity_times_mean_free_path_along_worst_axis_1e-16_ohm_m2": 21.5}, "structure": {"cell": {"a": 3.08, "c": 16.216}, "sites": [["Ti", "2a", 0, 0, 0], ["Ti", "4f", "1/3", "2/3", 0.1452], ["N", "4f", "1/3", "2/3", 0.5738], ["S", "2b", 0, 0, 0.25]], "relaxed_in": "r²SCAN", "starting_structure": "a calculated one from the Open Quantum Materials Database"}, "ground_state": {"method": "r²SCAN", "program": "dft", "energy_above_hull_meV_per_atom": 77, "magnetic_order": "none"}, "notes_on_the_results": {"notes": ["The plasma frequency is 2.87 eV in the ab plane and 3.47 along c, with a root mean square of 3.08. On their own k-mesh, these sums have 0.32 states per eV and atom at the Fermi level.", "The resistivity times λ is 21.5 × 10⁻¹⁶ Ω m² in the ab plane and 16.2 along c, with a harmonic mean of 19.4."]}, "run_times": {"this_property": ["r²SCAN single point with band energies (12 atoms, 507 k-points, bands at 54 k-points): 12 s on 4 vCPUs (AMD EPYC).", "r²SCAN single point with band energies, 6 runs (12 atoms, 507 k-points): from 8 s (bands at 144 k-points) to 13 s (bands at 845 k-points) on 16 vCPUs (AMD EPYC), summing to 70 s.", "BoltzTraP2, band interpolation and Boltzmann transport, 4 runs (12 atoms): from 4 s (8 bands, 54 irreducible k-points) to 9 s (11 bands, 845 irreducible k-points) on 4 vCPUs (Intel Xeon), summing to 25 s.", "Together these used 21 vCPU-minutes."]}}